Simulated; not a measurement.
{"formula": "Ga2S3", "space_group": "Cc", "property": "the electronic and static permittivities, Born charges and optical vibrations at Γ", "method": {"name": "the dielectric response, starting from the crystal as relaxed in HSEsol", "program": "our DFT code", "run_in": "HSEsol", "as_run": ["Our DFT code calculated the response to a field and the vibrations at Γ by perturbation theory in HSEsol, for the relaxed crystal. The force constants come from a coarser k-mesh than usual, and are corrected by the change that r²SCAN shows between the two."], "by_quantity": ["birefringence: HSEsol, of the electrons alone, at long wavelengths; in size", "refractive index: HSEsol, of the electrons alone, at long wavelengths"], "in_general": "Perturbation theory gives the electronic permittivity and, except in most magnets, the Born charges. Where it can't take the ground state's functional, another stands in. Harmonic vibrations give the ions' part. Against measurements, r²SCAN's electronic permittivity was typically 5% off (HSE06's 2%), at worst 31% high or 66% low, and the top frequency 3%. Across 120 crystals, r²SCAN's static permittivity was typically 4% off below 20, and 21% above. Our DFT code gives the electrons' response and force constants. A repeat uses VASP. Our own scripts take slopes where runs give only forces or Berry phases, impose symmetry and sum rules, find the modes, and apply Gonze and Lee's formulas."}, "notes": ["Our DFT code calculated the response to a field and the vibrations at Γ by perturbation theory in HSEsol, for the relaxed crystal. The force constants come from a coarser k-mesh than usual, and are corrected by the change that r²SCAN shows between the two."], "structure": {"cell": {"a": 11.133, "b": 6.398, "c": 6.994, "beta": 121.11}, "sites": [["Ga", "4a", 0, 0.0668, 0], ["Ga", "4a", 0.159, 0.4028, 0.4906], ["S", "4a", 0.0286, 0.4139, 0.1073], ["S", "4a", 0.2038, 0.0884, 0.6358], ["S", "4a", 0.3628, 0.4099, 0.1159]], "relaxed_in": "HSEsol", "starting_structure": "a measured one from the Crystallography Open Database"}, "values": {"electronic_permittivity": 5.39, "static_permittivity": 9.2, "refractive_index": 2.323, "birefringence": 0.055, "lowest_optical_vibration_at_Γ_in_cm⁻¹": 73, "highest_vibration_at_Γ_without_the_longitudinal_shift_in_cm⁻¹": 415, "highest_vibration_at_Γ_with_the_longitudinal_shift_in_cm⁻¹": 443}, "notes_on_the_results": {"notes": ["Electronic permittivity ε∞, with the ions held: 5.39 along b, and from 5.27 to 5.53 in the plane of a and c, with a mean of 5.39. Well below the gap and above the vibrations, the mean gives a refractive index of 2.323, and the birefringence is 0.055.", "Born charges in e, as means over directions: Ga1 +2.66 (principal values +2.44, +2.53 and +3.01), Ga2 +2.64 (principal values +2.31, +2.60 and +3.02), S1 −1.86 (principal values −2.44, −2.25 and −0.88), S2 −1.61 (principal values −2.47, −1.29 and −1.06), S3 −1.84 (principal values −2.36, −2.28 and −0.87).", "Static permittivity, with the ions free and the cell held: 8.27 along b, and from 7.56 to 11.8 in the plane of a and c, with a mean of 9.21. Of the 3.81 that the ions add to the mean, 0.88 comes from the vibration at 86 cm⁻¹ (kinetic energy 67% S and 33% Ga), 0.66 from that at 316 cm⁻¹ (72% S and 28% Ga) and 0.33 from that at 332 cm⁻¹ (79% S and 21% Ga). The lowest vibration that adds 0.1 or more is at 73 cm⁻¹ (54% Ga and 46% S), and adds 0.27. The polar vibrations' mean frequency, weighted by what each adds and taken over inverse squares, is 130 cm⁻¹.", "Optical vibrations at Γ, without the longitudinal shift, run from 73 to 415 cm⁻¹, and number 27. The lowest one's kinetic energy is 54% Ga and 46% S, and the highest one's 79% S and 21% Ga. With the field that a long polar wave brings, the highest frequency in any direction is 443 cm⁻¹, and that vibration's kinetic energy is 72% S and 28% Ga."]}, "run_times": {"this_calculation": ["Our DFT code, HSEsol DFPT Γ-point phonons with their ground state (10 atoms, 3×3×3 k-mesh): 23 min on 16 vCPUs (AMD EPYC).", "Our DFT code, r²SCAN DFPT Γ-point phonons with their ground state, 2 runs (10 atoms): 10 s (3×3×3 k-mesh) and 19 s (72 k-points) on 16 vCPUs (AMD EPYC).", "Our DFT code, HSEsol single point (10 atoms, 3×3×3 k-mesh): 62 s on 16 vCPUs (AMD EPYC).", "Our DFT code, HSEsol DFPT permittivity and Born charges with their ground state (10 atoms, 3×3×3 k-mesh, 4×4×4 k-mesh for the field's response in a reduced basis, 2×2×2 k-mesh for the exact exchange in that response): 17 min on 16 vCPUs (AMD EPYC).", "Together these used 11 vCPU-hours."]}}